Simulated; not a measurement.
{"formula": "Cu2ZnSnSe4", "space_group": "I-4", "property": "piezoelectric response", "method": {"name": "r²SCAN, from the Berry phases and stresses of strained cells, the Born charges and the vibrations at Γ, at 0 K", "program": "dft", "known_error": "In our tests of r²SCAN on three crystals like wurtzite, d₃₃ was 2 to 20% from the measured one, and a soft crystal's coefficients, or those whose electrons' and atoms' parts largely cancel, can be much further off."}, "notes": ["The coefficients are the independent ones of one domain, in Voigt's notation, with x along a and y in the plane of a and b. e is for a held strain, and d for a free crystal.", "The values leave out spin–orbit coupling.", "The remaining notes are on the crystal's structure and ground state.", "r²SCAN puts Cu's and Ag's filled d levels too high, so such a compound's gap is typically 0.6 to 1.1 eV too narrow, and can close."], "caution": "Some of these results are doubtful; see the notes after them.", "structure": {"cell": {"a": 5.7, "c": 11.378}, "sites": [["Cu", "2a", 0, 0, 0], ["Cu", "2c", 0, 0.5, 0.25], ["Zn", "2b", 0, 0, 0.5], ["Sn", "2d", 0, 0.5, 0.75], ["Se", "8g", 0.2333, 0.259, 0.1201]], "relaxed_in": "r²SCAN", "starting_structure": "a calculated one from the Materials Project"}, "values": {"largest_longitudinal_e_C_per_m2": null, "largest_longitudinal_d_pC_per_N": null, "largest_shear_d_pC_per_N": null, "size_of_hydrostatic_d_pC_per_N": null, "largest_longitudinal_g_mV_m_per_N": null, "largest_thickness_coupling_k2_percent": null, "largest_shear_thickness_coupling_k2_percent": null, "largest_clamped_film_e31f_C_per_m2": null, "largest_harvesting_figure_GPa": null, "e_C_per_m2": null, "d_pC_per_N": null}, "ground_state": {"method": "r²SCAN", "program": "dft", "energy_above_hull_meV_per_atom": 6, "magnetic_order": "none"}, "notes_on_the_results": {"notes": ["The numbers that follow are only as calculated, and are too unsure to count as results. In r²SCAN the gap is only 0.08 eV, which is too small for us to rely on the response to a field. The response to a field didn't converge with the k-points. The DFT code puts the error of ε∞ at 26.", "Piezoelectric stress coefficients, with x along a and y in the plane of a and b: e₁₄ = 0.02, e₁₅ = −0.08, e₃₁ = −0.04 and e₃₆ = 0.05 C/m². Strain coefficients, for a free crystal, as calculated but too unsure to count: d₁₄ = 0.4, d₁₅ = −2.2, d₃₁ = −1.2 and d₃₆ = 1.4 pC/N.", "Elastic constants, with the atoms free and no field: C₁₁ = 85.9, C₁₂ = 53.3, C₁₃ = 53.4, C₃₃ = 86.4, C₄₄ = 37.2, C₆₆ = 37.2 and C₁₆ = 0.2 GPa.", "The longitudinal e is largest in size along (x, y, z) = (0.16, 0.80, 0.58), at +0.09 C/m². Of that, −0.25 comes from the electrons with the atoms held, and +0.34 from the atoms' shifts.", "A plate's most nearly longitudinal thickness vibration has a coupling k² of under 0.1%, however the plate is cut. A shear thickness vibration's k² is up to 0.1%, with the normal along (x, y, z) = (0.10, 1.00, 0.00).", "In a film that its substrate holds in the plane, the transverse coefficient e₃₁,f, which is the charge on its faces for a stretch in the plane, is up to 0.10 C/m² in size, with the film's normal along (x, y, z) = (0.35, 0.80, 0.49). The harvesting figure e₃₁,f²/ε is up to 0.1 GPa, with the normal along (x, y, z) = (0.36, 0.80, 0.48), where the film's relative permittivity is 16.4.", "In size, the largest longitudinal d is 1.4 pC/N, along (x, y, z) = (0.13, 0.81, 0.58). The largest voltage coefficient g of a plate with electrodes on its faces, which is d over the free crystal's permittivity, both along its normal, is 9.5 mV m/N, along (x, y, z) = (0.13, 0.81, 0.57). The largest shear coefficient of any cut is 2.8 pC/N in size, with the field along c, and the shear in the plane normal to the field. The crystal isn't polar, so an equal pressure on all sides gives no polarisation.", "No total e here reaches 0.1 C/m², and two programs' values can differ by 0.02 C/m², so e and the figures that follow from it are rough."]}, "run_times": {"this_property": ["r²SCAN DFPT Γ-point phonons, permittivity and Born charges with their ground state (8 atoms, 200 k-points, 800-point k-mesh for the field's response in a reduced basis): 24 min on 16 vCPUs (AMD EPYC).", "r²SCAN DFPT permittivity and Born charges with their ground state (8 atoms, 864 k-points, 2,304-point k-mesh for the field's response in a reduced basis): 8.6 min on 32 vCPUs (AMD EPYC).", "r²SCAN single point with Berry-phase polarisation (8 atoms, 8×8×8 k-mesh): 1.7 min on 4 vCPUs (AMD EPYC).", "r²SCAN single point with Berry-phase polarisation, 4 runs (8 atoms, 8×8×8 k-mesh): 31 s to 2.5 min each on 16 vCPUs (AMD EPYC), summing to 5.1 min.", "Together these used 13 vCPU-hours."]}}